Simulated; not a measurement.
{"formula": "NiAgSn2", "space_group": "P-3m1", "property": "orbital make-up of the electronic states", "method": {"name": "r²SCAN, with Löwdin's projections of the states", "program": "our DFT code", "known_error": "In our tests on 61 crystals, our DFT code and VASP agreed within 0.05 eV on a centre and 1 point on a share nine times in ten, but another choice of orbitals often changes a share by 10 to 60% of itself, and typically moves a centre by 0.1 eV, or by 0.3 for an early metal's d and 0.7 for a metal's p."}, "notes": ["Our DFT code projects the states on free atoms' orbitals, made orthogonal by Löwdin's method, and our own script averages over energy, so counts and shares are approximate.", "A shell's centre is the mean energy of the middle 80% of its filled states, over all its element's atoms, and its marks are the means around their 10% and 90% points. Its count includes its share of the bonds, so a formally empty shell has one too.", "Energies are from the Fermi level, and states are counted down to −12 eV, or −17 for Sn 5s and Sn 5p. A shell may have gaps between its marks, so its centre is a mean and needn't be a level. Weight in a distant band can pull a mark far out, and the centre too.", "Densities of states are of both spins, and are converged to about 5%, except beside narrow peaks and in dips. Those at the Fermi level are averaged over about 0.1 eV, so beside a steep edge they take in its tail.", "The rest of the states lies in shells that aren't named, such as most elements' outer s, or in no orbital, as between the atoms. Most metals' empty p shells aren't projected on, so their neighbours' counts and shares take in part of that weight.", "These states are calculated without spin–orbit coupling, which would split Sn 5p.", "The remaining notes are on the crystal's structure and ground state.", "r²SCAN puts grey tin, the reference for Sn, about 0.1 eV per atom too far below white tin, the metal (against the real difference in Mehl et al., arXiv:2010.07168). So a metal's formation energy can be about 0.1 eV too high for each Sn atom, as our fit to measured intermetallics also finds, with a wide scatter. That changes its energy above the hull only where elemental Sn is a competing phase."], "values": {"filled_shells": {"Ni 3d": {"electrons_per_atom": 8.9, "centre_eV": -1.95, "lower_mark_eV": -3.2, "upper_mark_eV": -0.9}, "Ag 4d": {"electrons_per_atom": 9.8, "centre_eV": -5.2, "lower_mark_eV": -5.9, "upper_mark_eV": -4.0}, "Sn 5s": {"electrons_per_atom": 1.6, "centre_eV": -7.33, "lower_mark_eV": -9.9, "upper_mark_eV": -2.6}, "Sn 5p": {"electrons_per_atom": 2.8, "centre_eV": -3.1, "lower_mark_eV": -7.0, "upper_mark_eV": -0.5}}, "states_at_the_fermi_level_per_eV_per_atom": 0.38, "mean_states_per_eV_per_atom_in_ranges_from_the_fermi_level": {"−1.5 to 0 eV": 0.61, "−0.3 to 0 eV": 0.47, "0 to 0.3 eV": 0.34, "0 to 1.5 eV": 0.33}, "shares_at_the_fermi_level_percent": {"Sn 5p": 52, "Ni 3d": 28, "Sn 5s": 8, "Ag 4d": 5, "the rest": 7}, "states_at_the_fermi_level_per_eV_per_atom_of_its_element": {"Ni 3d": 0.43, "Ag 4d": 0.071, "Sn 5s": 0.061, "Sn 5p": 0.4}}, "structure": {"cell": {"a": 4.106, "c": 5.429}, "sites": [["Ni", "1a", 0, 0, 0], ["Ag", "1b", 0, 0, 0.5], ["Sn", "2d", "1/3", "2/3", 0.1992]], "relaxed_in": "r²SCAN", "starting_structure": "a calculated one, made by putting other elements into a structure from the Materials Project or the Crystallography Open Database and relaxing it with the learned potential PET-OMat"}, "ground_state": {"method": "r²SCAN", "program": "our DFT code", "energy_above_hull_meV_per_atom": 41, "magnetic_order": "none"}, "notes_on_the_results": {"notes": ["Within 1.5 eV of the Fermi level the density of states, per eV and atom and averaged over about 0.1 eV, is highest (0.75) at −1.30 eV. Within 1.5 eV of the Fermi level it is lowest (0.29) at the upper end of that range."]}, "run_times": {"this_property": ["Our DFT code, r²SCAN single point with density of states (4 atoms, 700 k-points, 3,888-point k-mesh for the density of states): 25 s on 4 vCPUs (AMD EPYC)."]}}